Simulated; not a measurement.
{"film": "amorphous In–Ga oxide (In:Ga = 3:1)", "defect": "one added H", "method": "Plane-wave PAW DFT in VASP 6.6.1, with the potentials In_d, Ga_d_GW, Zn, O and H, at 450 eV, in a periodic amorphous cell of about 72 metal atoms, made self-consistent at the one k-point (¼, ¼, ¼). Each run begins with a rough one in PBEsol, which in a charged cell gives a BRMIX warning, as it starts from neutral atoms. Every run is a single point at a structure that r²SCAN relaxed in our DFT code, in a cell that a learned potential had quenched. A defect's structure is a minimum from a search about one site. It needn't be the lowest there, nor its charge the stable one. The cell has one defect for about 100 O, and a uniform background cancels any charge. Its O are matched to the perfect film's by the least movement, which also names any vacant site, and a distance from the defect is from the nearest of that site and its H. r²SCAN and LAK are meta-GGAs, and HSE06 is a screened hybrid. A shift is a core electron's binding energy, as XPS sees it, less its element's mean in the perfect cell. An initial-state shift has no hole, and is that of the depth of r²SCAN's 1s level, for the metals too. A shift with the hole comes from the cost in total energy of taking an electron from one atom's O 1s, In 3d, Ga 2p or Zn 2p shell and out of the cell, while the valence electrons relax, without spin, and the atoms and the other core electrons are held. That cost less the 1s level's depth is set against its mean over eight O, or two atoms of that metal, drawn at random from the perfect cell, and the difference is added to the initial-state shift. A defect's cell is aligned with the perfect one on the levels of the half of the atoms that lie furthest from the defect. The atoms described are any hydroxyl's O, the nearest metal to any H on metal and, where electrons are trapped, the nearby metal or pair of metals whose spheres gain most s electrons in r²SCAN. Beside an H, those must also match the metals that hold the electrons in our DFT code. If that leaves no O or no metal, the most changed one is added, which is that within 4 Å whose 1s level the defect moves most, up or down. In, Ga and Zn count as bonded to O within 2.65, 2.35 and 2.5 Å, and to H within 2.45, 2.2 and 2.25, and H to O within 1.3.", "film's_making": "The film is modelled by 8 cubic, periodic and stoichiometric cells of 180 atoms, with no surface and no hydrogen of their own. A learned potential cooled each from a melt, at 10 K/ps from 1,900 to 700 K, at no pressure. r²SCAN relaxed the cells to zero pressure, though a cube keeps a shear stress of about 1 GPa, and aged them: it put a vacancy (neutral, and +2) or a proton at each O, or a hydride beside each metal atom, relaxed, undid that and relaxed again, and kept any form that was over 0.04 eV lower with no O–O or metal–metal bond. A wider search can still find lower ones. A sputtered or ALD film isn't made so, and its structure may differ.", "known_errors": "An initial-state shift can have the wrong sign beside a defect: in our first 450 or so defects, r²SCAN's hole added 0.4 to 1.0 eV at a hydroxyl, and took 0.3 to 1.0 eV from a metal with trapped electrons, 0.2 ± 0.1 from a hydride's metal and 0.1 ± 0.2 from an O beside a vacancy. Beside a charged defect that was alone, with no free carriers, the shifts would be roughly 0.2 eV higher for each positive charge and lower for each negative one, which can be 100% of them, and that isn't added. The few drawn atoms leave the zero of the shifts with a hole unsure by about 0.04 eV, or 8% of a shift of 0.5 eV. In five defects' cells, a cutoff of 600 eV or four k-points moved r²SCAN's shifts by at most 0.01 eV, or 2% of their mean size. Between gases, such shifts were within about 5% of those of PySCF with all electrons, though each metal had only two or three gases. No larger cell was tried, and no second code has repeated a film.", "lab_check": "Against hydroxyls' measured O 1s shifts in eight crystalline hydroxides and oxyhydroxides, r²SCAN's were 14% (0.16 eV) off on average, mostly too small, which passes our bar of 25%. LAK's and HSE06's were 12% off. In amorphous InGaZnO₄, ZnGa₂O₄ and ZnAl₂O₄, seven separations of O 1s from a metal's line, less the same in that metal's own oxide, were 92% (0.23 eV) off in r²SCAN, which misses that bar, though the sources themselves scatter by 0.1 to 0.3 eV. The shifts of metal–metal bonds in GaSe and InSe had the right sign and were 33% too small, but are too few for a test. No shift at a vacancy or a hydride was checked.", "series": "XPS shifts: added H atoms in amorphous In–Ga oxide (In:Ga = 3:1)", "cell": {"name": "cell 3, site 103", "atoms_with_no_defect": "In54 Ga18 O108", "side_Å": 13.35, "film's_density_g/cm³": 6.51}, "charge": "−1", "hydrogen_is": "H on metal", "atoms_within_4_Å_of_the_defect_or_described_below,_by_their_numbers_in_this_cell,_xyz_in_Å": "H 180: 0.00 0.00 0.00; In 5: 0.14 -1.60 -0.82; In 51: 1.36 1.21 0.61; O 87: -0.34 1.23 2.12; O 141: 0.72 2.07 -1.22; O 127: -0.90 -2.14 1.25; Ga 57: -1.08 -0.67 2.48; O 128: 2.19 -1.74 -0.30; O 122: 0.50 -0.68 -2.73; O 132: -2.51 -0.01 1.42; O 126: -2.01 -1.93 -1.48; Ga 65: 1.21 1.07 -2.74; O 103: 2.22 0.28 2.29; In 48: -3.01 -1.74 0.31; In 4: -2.28 2.10 1.66; In 33: -1.44 2.41 -2.38; O 153: 3.64 0.68 -0.18; O 89: -2.75 2.45 -0.56; O 160: 2.10 3.18 0.99; O 73: 0.37 -3.48 -1.83; O 157: -2.26 0.65 -3.22; O 125: 0.12 -0.90 3.88", "about_this_form": ["This form came from a search for H on metal, which usually isn't the lowest at this charge: in r²SCAN a hydroxyl beside a metal–metal bond is often lower."], "atoms": [{"line": "O 1s of atom 141", "is": "the most changed O within 4 Å", "neighbours_(and_how_many_O_each_metal_has)": "Ga at 1.89 Å (4 O), In at 2.12 Å (5 O), In at 2.35 Å (7 O), In at 2.48 Å (6 O)", "from_the_defect_Å": 2.51, "in_the_perfect_film": "Ga at 1.92 Å (4 O), In at 2.07 Å (5 O), In at 2.24 Å (6 O)", "moved_from_there_Å": 1.45, "initial-state_shift_in_r²SCAN_eV": -0.02, "of_which_the_change_from_the_perfect_film_eV": -0.5, "shift_with_the_hole_eV": {"r²SCAN": -0.13, "LAK": -0.15, "HSE06": -0.15}}, {"line": "In 3d of atom 5", "is": "the nearest metal to an H on metal", "neighbours": "O at 2.12, 2.15, 2.15, 2.27 and 2.38 Å; H at 1.80 Å; nearest metal In at 3.30 Å", "from_the_defect_Å": 1.8, "in_the_perfect_film": "O at 2.11, 2.18, 2.20, 2.22, 2.24 and 2.34 Å; nearest metal Ga at 3.01 Å", "moved_from_there_Å": 0.21, "initial-state_shift_in_r²SCAN_eV": -0.06, "of_which_the_change_from_the_perfect_film_eV": -0.31, "shift_with_the_hole_eV": {"r²SCAN": -0.22, "LAK": -0.24, "HSE06": -0.22}}], "other_atoms_within_4_Å": {"columns": "the atom (and its neighbours), its distance from the defect in Å, its initial-state shift in r²SCAN, and the change in that from the perfect film, in eV", "rows": ["In 51 (5 O and 1 H, was 5 O) 1.92 0.13 -0.11", "O 87 (In3Ga) 2.48 -0.12 -0.16", "O 127 (In2Ga2) 2.63 0.45 -0.28", "Ga 57 (5 O) 2.79 0.17 -0.04", "O 128 (In3) 2.81 -0.70 -0.40", "O 122 (In2Ga, was In3Ga) 2.86 -0.31 -0.15", "O 132 (In3Ga) 2.88 -0.11 -0.05", "O 126 (In4) 3.16 0.14 -0.19", "Ga 65 (4 O) 3.18 -0.32 -0.08", "O 103 (In4) 3.20 -0.14 0.02", "In 48 (6 O) 3.49 0.01 -0.05", "In 4 (5 O) 3.51 0.27 -0.16", "In 33 (6 O, was 5 O) 3.68 0.09 0.12", "O 153 (In3Ga) 3.70 0.12 -0.11", "O 89 (In4) 3.73 0.01 -0.08", "O 160 (In4) 3.94 -0.13 -0.32", "O 73 (In3Ga) 3.95 0.31 0.05", "O 157 (In4, was In3) 3.99 -0.64 0.36", "O 125 (In3Ga, was In2Ga) 3.99 -0.36 0.02"]}, "initial-state_shifts_in_r²SCAN_of_the_cell's_108_O": {"mean_change_from_the_perfect_film_of_the_14_within_4_Å_eV": -0.13, "greatest_eV": {"here": 0.77, "at_the_same_sites_in_the_perfect_film": 0.73}, "number_over_+0.8_eV": {"here": 0, "at_the_same_sites_in_the_perfect_film": 0}}, "rough_addition_to_the_shifts_beside_the_defect_if_it_were_alone,_with_no_background_or_free_carriers,_as_a_point_charge_in_the_film's_calculated_static_permittivity_eV": -0.17, "mean_seconds_for_one_hole_on_16_vCPUs,_with_the_last_two_starting_from_r²SCAN's_orbitals": {"the start in PBEsol": 262, "r²SCAN": 440, "LAK": 610, "HSE06": 2689}, "run_times": ["r²SCAN ground state, with core levels and field gradients, in VASP, 2 runs (180 to 181 atoms): 562 to 660 s each on 16 vCPUs (Intel Xeon).", "single points with a core hole in r²SCAN, then LAK, then HSE06, in VASP, 2 runs (181 atoms): 3,664 to 4,343 s each on 16 vCPUs (AMD EPYC).", "LAK ground state, with core levels and field gradients, in VASP (181 atoms): 1,243 s on 16 vCPUs (Intel Xeon).", "HSE06 ground state, with core levels and field gradients, in VASP (181 atoms): 2,564 s on 16 vCPUs (Intel Xeon)."]}